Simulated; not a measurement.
{"formula": "SrIn2O4", "space_group": "Pnma", "property": "Seebeck coefficient against doping and temperature", "of": {"carriers": "electrons"}, "method": {"name": "Boltzmann equation at a constant relaxation time, on r²SCAN's bands with spin–orbit coupling", "program": "The DFT code and BoltzTraP2 26.3.1", "known_error": "In our only tests with gaps over 1 eV in r²SCAN, on three oxides and TiCoSb, whose gaps reach 2.2 eV, it fell short of all 14 measured coefficients, typically by a third. Our checks add no k-points between the lines that a note describes, so a value can occasionally be off by several times what they show, above all where many bands cross near an edge, as in a supercell."}, "notes": ["Each mass is that of one parabolic band with as many electrons and the same conductivity or Seebeck coefficient.", "The values without an axis are for grains of all orientations side by side.", "While one sign of carrier conducts, the coefficient depends on how the relaxation time changes with energy, and not on its length. The second set of values has scattering in proportion to the density of states, which in doped crystals missed measurements by more, nearly always falling short, and sometimes had the wrong sign.", "The highest power factor is sought among the dopings of 10¹⁷ to 10²¹ per cm³ that give the coefficient the carriers' own sign, and leave the Fermi level within 0.5 eV of the gap.", "Doping only moves the Fermi level in the static crystal's bands, which is crude at 10²¹ per cm³. Phonon drag and polarons are left out, and whether the crystal can be so doped or so heated isn't calculated.", "The remaining notes are on the crystal's structure and ground state.", "The gap in r²SCAN is typically 20 to 30% too narrow, by our tests."], "caution": "Some of these results are doubtful; see the notes after them.", "values": {"net_doping_per_cm3": [1e+18, 1e+19, 1e+20, 1e+21], "seebeck_coefficient_microvolt_per_K": {"300 K": [-327, -146, -40, null], "600 K": [-417, -225, -77, null], "900 K": [-471, -276, -110, null]}, "seebeck_coefficient_with_scattering_by_density_of_states_microvolt_per_K": {"300 K": [-282, -109, -22, null], "600 K": [-368, -180, -46, null], "900 K": [-419, -226, -69, null]}, "seebeck_coefficient_by_axis_microvolt_per_K": {"a": {"300 K": [-327, -146, -40, null], "600 K": [-417, -225, -77, null], "900 K": [-471, -276, -110, null]}, "b": {"300 K": [-327, -146, -40, null], "600 K": [-417, -225, -77, null], "900 K": [-471, -276, -110, null]}, "c": {"300 K": [-326, -146, -40, null], "600 K": [-417, -225, -77, null], "900 K": [-471, -276, -111, null]}}, "conductivity_over_relaxation_time_1e18_per_ohm_m_s": {"300 K": [0.1, 1.0, 9.0, null], "600 K": [0.098, 0.97, 8.8, null], "900 K": [0.094, 0.93, 8.7, null]}, "conductivity_over_relaxation_time_by_axis_1e18_per_ohm_m_s": {"a": {"300 K": [0.1, 1.0, 8.9, null], "600 K": [0.098, 0.96, 8.8, null], "900 K": [0.094, 0.93, 8.6, null]}, "b": {"300 K": [0.11, 1.1, 9.8, null], "600 K": [0.11, 1.0, 9.6, null], "900 K": [0.1, 1.0, 9.4, null]}, "c": {"300 K": [0.093, 0.91, 8.2, null], "600 K": [0.09, 0.89, 8.1, null], "900 K": [0.086, 0.86, 8.0, null]}}, "fermi_level_above_the_conduction_band_bottom_eV": {"300 K": [-0.03, 0.05, 0.27, null], "600 K": [-0.12, 0.02, 0.26, null], "900 K": [-0.23, -0.04, 0.24, null]}, "conductivity_mass_in_electron_masses": {"300 K": [0.28, 0.28, 0.31, null], "600 K": [0.29, 0.29, 0.32, null], "900 K": [0.3, 0.3, 0.32, null]}, "seebeck_mass_in_electron_masses": {"300 K": [0.27, 0.27, 0.29, null], "600 K": [0.28, 0.28, 0.29, null], "900 K": [0.28, 0.28, 0.29, null]}, "highest_power_factor_over_relaxation_time_1e10_W_per_m_K2_s": {"300 K": 2.1, "600 K": 5.9, "900 K": 11}, "doping_at_that_power_factor_per_cm3": {"300 K": 1e+19, "600 K": 4e+19, "900 K": 7e+19}, "seebeck_coefficient_at_that_power_factor_microvolt_per_K": {"300 K": -133, "600 K": -134, "900 K": -133}, "gap_of_these_bands_eV": 2.59}, "structure": {"cell": {"a": 9.85, "b": 3.276, "c": 11.531}, "sites": [["Sr", "4c", 0.2442, 0.25, 0.1526], ["In", "4c", 0.0695, 0.25, 0.3887], ["In", "4c", 0.0812, 0.25, 0.8939], ["O", "4c", 0.0805, 0.25, 0.5745], ["O", "4c", 0.2933, 0.25, 0.8334], ["O", "4c", 0.3792, 0.25, 0.5211], ["O", "4c", 0.4773, 0.25, 0.2828]], "relaxed_in": "r²SCAN", "starting_structure": "a measured one from the Crystallography Open Database"}, "ground_state": {"method": "r²SCAN", "program": "dft", "energy_above_hull_meV_per_atom": 0, "magnetic_order": "none"}, "notes_on_the_results": {"notes": ["The bands have a gap of 2.59 eV, against a gap of 2.59 eV without spin–orbit coupling.", "Within 0.3 eV of their bottom, the conduction bands have minima at Γ (one valley).", "The sums count the calculated bands' states within 1.2 eV of the band edges, with BoltzTraP2's limit on the Fermi function's argument (fd._FD_XMAX) set to 60. For the second set, our script finds the mean squared velocity at each energy in bins of 0.005 meV, on up to eight randomly shifted k-meshes.", "BoltzTraP2 interpolated the bands from 756 k-points that symmetry leaves distinct, and misses further points near the edges by about 1 meV. The crystal's lattice planes lie up to 11.5 Å apart, so each k-point near a band edge was put on a line of 16 across the zone, at right angles to those planes. As a check, the sums were repeated with lines of half as many, and with a Fourier series that is smoother from one line to the next, each time with other random shifts. That changes the given tables of Seebeck coefficients and conductivities by 2% or less, with a coefficient's size taken as at least 86 μV/K and at most 500.", "A null Seebeck coefficient at one doping is where the Fermi level would lie over 0.5 eV beyond the gap, which wasn't calculated."]}, "run_times": {"this_property": ["r²SCAN+SOC single point with band energies (28 atoms, 24 k-points, bands at 30 k-points): 61 s on 4 vCPUs (AMD EPYC 9R45).", "r²SCAN+SOC single point with band energies (28 atoms, 24 k-points, bands at 153 k-points): 7 s on one H100 GPU.", "r²SCAN+SOC single point with band energies, 5 runs (28 atoms, 24 k-points): from 94 s (bands at 38 k-points) to 22 min (bands at 145 k-points) on 16 vCPUs, summing to 42 min.", "BoltzTraP2, band interpolation and Boltzmann transport, 3 runs (28 atoms, 25 bands): from 26 s (411 irreducible k-points) to 38 s (756 irreducible k-points) on 4 vCPUs (AMD EPYC), summing to 90 s.", "BoltzTraP2, band interpolation and search for valleys (28 atoms, 25 bands, 181 irreducible k-points): 2 s on 4 vCPUs (Intel Xeon).", "Together these used 11 vCPU-hours and 7 s of an H100."]}}